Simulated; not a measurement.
{"formula": "Cu2(AsO4)Cl", "space_group": "P2_1/m", "property": "surface energy and band edges", "of": {"face": "(1 0 0)", "termination": "half a plane of Cl, with half a plane of Cu at 0.80 Å, half a plane of Cl at 1.59 Å and 2 O at 2.21 Å beneath it as cut"}, "method": {"name": "r²SCAN on a slab, with HSE06 for the band edges that are marked so", "program": "dft"}, "notes": ["The cut isn't flat, but goes round some atoms.", "The cut breaks 9.4 Cu–O (1.93 to 2.39 Å) and 4.7 Cu–Cl (2.45 to 2.82 Å) bonds per nm², for the two new faces together.", "The slab is bare and stoichiometric. A learned potential (PET-OMat) chose its cut and starting positions, from which r²SCAN relaxed it, with its middle held.", "The remaining notes are on the crystal's structure and ground state.", "r²SCAN can choose the wrong magnetic order, or give one to a crystal that really has none."], "caution": "Some of these results are doubtful; see the notes after them.", "values": {"surface_energy_J_per_m2": null, "ionisation_energy_eV": null, "electron_affinity_eV": null}, "structure": {"cell": {"a": 5.259, "b": 6.696, "c": 6.388, "beta": 93.31}, "sites": [["Cu", "2a", 0, 0, 0], ["Cu", "2e", 0.3846, 0.25, 0.2427], ["As", "2e", 0.5369, 0.25, 0.7577], ["O", "2e", 0.3125, 0.25, 0.941], ["O", "2e", 0.3637, 0.25, 0.5335], ["O", "4f", 0.2695, 0.5453, 0.2139], ["Cl", "2e", 0.8484, 0.25, 0.2263]], "relaxed_in": "r²SCAN", "starting_structure": "a calculated one from the Materials Project", "slab": {"atoms": 96, "thickness_A": 15.8, "surface_cell": {"a": 6.7, "b": 12.78, "gamma": 90.0}}}, "ground_state": {"method": "r²SCAN", "program": "dft", "energy_above_hull_meV_per_atom": 34, "magnetic_order": "antiferromagnetic"}, "notes_on_the_results": {"notes": ["The slab, or the cell that it's set against, may not have kept the crystal's state of spins and orbitals, since the slab has under a quarter of that cell's gap. So its figures are unreliable, and none is given as a value.", "The remaining notes are on the crystal's structure and ground state.", "Without a U, the gap in r²SCAN of a compound with moments on an open d shell can be several times too narrow."], "on_the_method": {"known_error": "None applies, since it gives no value."}}, "run_times": {"this_property": ["The learned potential PET-OMat, first guess at the structure, which DFT may not use (32 atoms): 12 s on 4 vCPUs (AMD EPYC).", "The learned potential PET-OMat, screening and relaxations of candidate slabs, 4 runs: from 1.8 min (at most 96 atoms, 1 face) to 12 min (at most 190 atoms, 5 faces) on 16 vCPUs, summing to 26 min.", "r²SCAN relaxation in a fixed cell, 10 runs (spin-polarised, cell with vacuum): from 95 s (64 atoms, 8 k-points, 5 steps) to 28 min (160 atoms, 10 k-points, 11 steps) on 16 vCPUs, summing to 77 min.", "r²SCAN single point, 19 runs (spin-polarised): from 22 s (32 atoms, 105 k-points) to 15 min (96 atoms, 55 k-points, cell with vacuum) on 16 vCPUs (AMD EPYC), summing to 82 min.", "HSE06 single point with band energies (32 atoms, 16 k-points, bands at 4 k-points, spin-polarised): 69 s on 16 vCPUs (AMD EPYC).", "r²SCAN single point with band energies, 5 runs (spin-polarised): from 9 s (32 atoms, 16 k-points, bands at 1 k-point) to 19 min (96 atoms, 55 k-points, bands at 22 k-points, cell with vacuum) on 16 vCPUs (AMD EPYC), summing to 40 min.", "HSE06 single point, 4 runs (spin-polarised, cell with vacuum): from 11 min (64 atoms, 6 k-points) to 17 min (96 atoms, 4 k-points) on 16 vCPUs (AMD EPYC), summing to 54 min.", "Together these used 75 vCPU-hours.", "These runs were for 5 cuts of its faces together."]}}